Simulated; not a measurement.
{"formula": "CuNiSbS3", "space_group": "P2_12_12_1", "property": "point defect", "of": {"defect": "Cu vacancy"}, "method": {"name": "HSE06 supercell at one k-point, with the atoms held where r²SCAN left them after a search in PBEsol, and corrected for its size", "program": "VASP 6.6.1, with our DFT code for the band gap and the permittivities, and pydefect 0.10.1 for the correction", "known_error": "This sort of defect wasn't checked systematically, but donors' levels deeper than 0.1 eV were 0.3 eV from measured ones on average, and anion vacancies' 0.5 eV."}, "notes": ["This method can miss carriers that trap themselves on low-spin Co in its oxides, so it may miss one on Ni here, and a shallow level may in truth be deep.", "A shallow level's depth isn't the hybrid's own, since the model takes its mass and permittivity from the study in r²SCAN.", "The remaining notes are on the crystal's structure and ground state.", "r²SCAN puts Cu's and Ag's filled d levels too high, so such a compound's gap is typically 0.6 to 1.1 eV too narrow, and can close."], "caution": "Some of these results are doubtful; see the notes after them.", "values": {"host_band_gap_eV": 1.42, "stable_charges": [0, -1], "transition_levels": [{"charges": "0/-1", "above_valence_band_eV": 0.02, "below_conduction_band_eV": 1.4, "kind": "shallow acceptor"}]}, "structure": {"cell": {"a": 4.907, "b": 7.44, "c": 12.326}, "sites": [["Cu", "4a", 0.0201, 0.1209, 0.4366], ["Ni", "4a", 0.0081, 0.6291, 0.7488], ["Sb", "4a", 0.0458, 0.1275, 0.1331], ["S", "4a", 0.2146, 0.1253, 0.9094], ["S", "4a", 0.223, 0.6296, 0.9075], ["S", "4a", 0.2191, 0.3768, 0.7045]], "relaxed_in": "r²SCAN", "starting_structure": "a calculated one from the Materials Project"}, "ground_state": {"method": "r²SCAN", "program": "our DFT code", "energy_above_hull_meV_per_atom": 0, "magnetic_order": "none"}, "notes_on_the_results": {"notes": ["Charges from +1 to −1 were calculated, in a supercell of 96 atoms whose images lie 12.3 Å apart. There, at one mean-value k-point, away from Γ, VASP relaxed six defect structures with PBEsol, and then, with r²SCAN, the best at each charge that the defect held. A relaxation stops, often at its first step in the second functional, once it is predicted to gain under 4 meV more in the first or 8 meV in the second, and that gain is counted. One that runs out of steps may have up to 50 meV left. The size correction (after Kumagai and Oba) uses a static permittivity of 22 to 29 by axis, from our DFT code's perturbation theory with r²SCAN. That functional gives this crystal a direct gap of only 0.50 eV, so the permittivity is a rough one, from a coarse k-mesh that avoids the points of high symmetry.", "VASP then ran HSE06 on two of the defect's structures and on the perfect cell, with the atoms held. Those are the states that were stable in r²SCAN or might become so, and the hybrid hasn't tested any other charge. The valence-band top is the perfect cell's highest level, moved by r²SCAN's step from its k-point to the true top, and the gap of 1.4 eV is HSE06's by our DFT code. These values leave out spin–orbit coupling, which narrows the ground state's gap by 0.02 eV.", "As the Fermi level rises through the gap, the defect's charge goes from 0 to −1. (0/−1) is shallow: no deeper state of its hole was found, and a hydrogen-like model with a calculated band mass of 0.91 free-electron masses binds it by roughly 0.02 eV. No positive state was found to be stable in the gap.", "Counting from the valence-band top, the study from r²SCAN's energies, in the same gap, has (0/−1) shallow, about 0.02 eV from the valence-band top by a hydrogen-like model.", "At a charge of −1, its 4 nearest S (at first 2.27 Å away) move about 0.05 Å inwards.", "In HSE06 some of the charge is in a band at a charge of 0, so that state is left out.", "These further numbers aren't settled. A state at a charge of 0 isn't counted, since some of the charge is in a band. If it is counted, then by HSE06's own states, at 0 and −1, (0/−1) lies 0.08 eV above the valence-band top. The energy of so spread a hole depends on the cell. At its one k-point, the perfect crystal's highest filled level lies 0.06 eV below the valence-band top, and the hole gains up to 0.07 eV by exchange with itself."]}, "run_times": {"this_property": ["Our DFT code, r²SCAN single point (24 atoms, 24 k-points): 29 s on 4 vCPUs (AMD EPYC).", "Our DFT code, HSE06 single point with band energies (24 atoms, 54 k-points, bands at 5 k-points): 7.3 min on 32 vCPUs (AMD EPYC).", "Our DFT code, r²SCAN single point with band energies (24 atoms, 48 k-points, bands at 4 k-points): 46 s on 4 vCPUs (AMD EPYC).", "Our DFT code, r²SCAN DFPT permittivity and Born charges with their ground state (24 atoms, 30 k-points): 20 min on 16 vCPUs (AMD EPYC).", "Our DFT code, r²SCAN DFPT Γ-point phonons with their ground state (24 atoms, 30 k-points): 3.2 h on 16 vCPUs (AMD EPYC).", "pydefect, finite-size charge corrections, 6 runs: 3 to 4 s each on 4 vCPUs (AMD EPYC), summing to 19 s.", "Its runs, timed or not, include those on the perfect crystal, and the semilocal search for the defect's structures."]}}